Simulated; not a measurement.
{"formula": "K2ZnMnF6", "space_group": "Fm-3m", "property": "altermagnetism and spin splitting", "method": {"name": "r²SCAN+U (U = 1.7 eV on Mn)", "program": "dft", "known_error": "Its classing of a given order agreed with a second analysis for all 137 antiferromagnets in our tests, so it is as sure as the calculated order and structure."}, "notes": ["The remaining notes are on the crystal's structure and ground state.", "In our tests on five chlorides and bromides, the gap in r²SCAN with a U was up to 1.5 eV too narrow. We have tested no fluoride, whose gap may be several eV too narrow.", "r²SCAN+U can choose the wrong magnetic order, or give one to a crystal that really has none."], "structure": {"cell": {"a": 8.237}, "sites": [["K", "8c", 0.25, 0.25, 0.25], ["Zn", "4a", 0, 0, 0], ["Mn", "4b", 0.5, 0.5, 0.5], ["F", "24e", 0.2454, 0, 0]], "relaxed_in": "r²SCAN+U (U = 1.7 eV on Mn)", "starting_structure": "a calculated one from the Alexandria database"}, "values": {"is_altermagnet": false, "largest_spin_moment_within_a_sphere_μB": 4.24}, "ground_state": {"method": "r²SCAN+U", "program": "dft", "energy_above_hull_meV_per_atom": 1, "magnetic_order": "antiferromagnetic"}, "notes_on_the_results": {"notes": ["In the calculated order, spins are opposed in 2/3 of the Mn–Mn pairs at 5.82 Å and in none at 8.24 Å. The real crystal's pattern can be another.", "It isn't an altermagnet, since a translation takes one spin's atoms to the other's, which makes the two spins' bands the same at every k-point. None of the orders that were searched is one."]}}